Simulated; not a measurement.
{"formula": "SrSe", "space_group": "Fm-3m", "property": "the elastic constants, and the bulk, shear and Young's moduli", "method": {"name": "small strains, starting from the crystal as relaxed in r²SCAN+D3", "program": "our DFT code", "run_in": "r²SCAN+D3", "as_run": ["Our DFT code strained the relaxed crystal, in r²SCAN+D3."], "in_general": "The cell is strained slightly along each independent direction, its atoms are relaxed, and the elastic constants are read from the stresses, in the ground state's own method and magnetic order. The moduli are Hill's means for a dense polycrystal at 0 K. They say how a perfect crystal gives at first, and nothing of when it yields or breaks. Our DFT code, VASP or ABINIT gives the forces and stresses, and our own scripts fit the constants to them. Outside our DFT code they also relax the atoms, and they correct VASP's stress for its cutoff."}, "notes": ["Our DFT code strained the relaxed crystal, in r²SCAN+D3."], "structure": {"cell": {"a": 6.237}, "sites": [["Sr", "4a", 0, 0, 0], ["Se", "4b", 0.5, 0.5, 0.5]], "relaxed_in": "r²SCAN+D3", "starting_structure": "a measured one from the Crystallography Open Database"}, "values": {"bulk_modulus_in_GPa": 47, "shear_modulus_in_GPa": 31, "Young's_modulus_in_GPa": 76}, "notes_on_the_results": {"notes": ["Elastic constants in GPa (atoms relaxed under strains of about 1%): C₁₁ = 111, C₁₂ = 14.7, C₄₄ = 23.1.", "A polycrystal, by Hill's mean: bulk modulus 46.7 GPa, shear modulus 31.1 GPa, Young's modulus 76.3 GPa, Poisson's ratio 0.23."]}, "run_times": {"this_calculation": ["Our DFT code, r²SCAN+D3 relaxation in a fixed cell for the elastic constants, 2 runs (2 atoms, 7×7×7 k-mesh, 1 step): 4 s each on 4 vCPUs (Intel Xeon)."]}}